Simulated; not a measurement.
{"formula": "CdZnSe2", "space_group": "I-42d", "property": "point defect", "of": {"defect": "Cd on Zn's site"}, "method": {"name": "DD-RSH-CAM supercell at one k-point, with the atoms held where r²SCAN+rVV10 left them after a search in PBEsol, and corrected for its size", "program": "VASP 6.6.1, with our DFT code for the band gap and the permittivities, and pydefect 0.10.1 for the correction", "known_error": "This sort of defect wasn't checked systematically, but donors' levels deeper than 0.1 eV were 0.4 eV from measured ones on average, and anion vacancies' 0.2 eV."}, "notes": ["Charges from +2 to −2 were calculated, in a supercell of 48 atoms whose images lie 11.0 Å apart. There, at one mean-value k-point, away from Γ, VASP relaxed 13 defect structures with PBEsol, and then, with r²SCAN+rVV10, the best at each charge that the defect held. A relaxation stops, often at its first step in the second functional, once it is predicted to gain under 4 meV more in the first or 8 meV in the second, and that gain is counted. One that runs out of steps may have up to 50 meV left. The size correction (after Kumagai and Oba) uses a static permittivity of 9.7.", "An electron that might trap itself beside it wasn't sought. Only the nearest neighbours are listed, so longer bonds may be left out.", "The remaining notes are on the crystal's structure and ground state.", "The gap in r²SCAN+rVV10 is typically 20 to 30% too narrow, by our tests."], "caution": "Some of these results are doubtful; see the notes after them.", "structure": {"cell": {"a": 5.895, "c": 11.604}, "sites": [["Cd", "4a", 0, 0, 0], ["Zn", "4b", 0, 0, 0.5], ["Se", "8d", 0.278, 0.25, 0.125]], "relaxed_in": "r²SCAN+rVV10", "starting_structure": "a calculated one from the Alexandria database"}, "values": {"host_band_gap_eV": 2.46, "stable_charges": [0], "transition_levels": []}, "ground_state": {"method": "r²SCAN+rVV10", "program": "our DFT code", "energy_above_hull_meV_per_atom": 4, "magnetic_order": "none"}, "notes_on_the_results": {"notes": ["VASP then ran DD-RSH-CAM on two of the defect's structures and on the perfect cell, with the atoms held. Those are the states that were stable in r²SCAN or might become so, and the hybrid hasn't tested any other charge. The valence-band top is the perfect cell's highest level, moved by r²SCAN's step from its k-point to the true top, and the gap of 2.5 eV is DD-RSH-CAM's by our DFT code. DD-RSH-CAM's share of exact exchange falls from 100% at short range to 15% at long range, which is the inverse of the crystal's electronic permittivity, and is half way between at 0.4 Å.", "The defect is neutral at every Fermi level, with no level found in the gap. No positive state was found to be stable in the gap (though the crossing (+2/0) lies only 0.23 eV inside the valence band). No negative state was found to be stable in the gap.", "Counting from the valence-band top, the study from r²SCAN+rVV10's energies, in HSE06's gap of 1.9 eV, has no level in the gap.", "At a charge of 0, it has 4 Se at 2.60 Å, where Zn had 4 Se at 2.45 Å.", "At a charge of +2, DD-RSH-CAM leaves a force of 0.7 eV/Å, net of any in the perfect cell, on an atom of a localised state that misses being stable by 0.46 eV, so that state might gain up to some tenths of an eV by relaxing."]}, "run_times": {"this_property": ["Our DFT code, r²SCAN DFPT permittivity and Born charges with their ground state (8 atoms, 147 k-points, further k-points of its own for the field's response): 32 s on 16 vCPUs (AMD EPYC).", "Our DFT code, RPA@r²SCAN dielectric matrix at one q-point with its ground state (8 atoms, 4 k-points, 841 empty bands, 150 eV screening cutoff): 23 s on 16 vCPUs (AMD EPYC).", "Our DFT code, DD-RSH-CAM single point (8 atoms, 75 k-points): 61 s on 16 vCPUs (AMD EPYC).", "Our DFT code, r²SCAN single point, 2 runs (8 atoms): 6 s (75 k-points) and 8 s (200 k-points) on 4 vCPUs (AMD EPYC).", "Our DFT code, r²SCAN single point with band energies, 3 runs (8 atoms): from 6 s (75 k-points, bands at 3 k-points) to 10 s (5×5×5 k-mesh, bands at 4 k-points) on 4 vCPUs (AMD EPYC), summing to 26 s.", "Our DFT code, HSE06 single point (8 atoms, 75 k-points): 26 s on 16 vCPUs (AMD EPYC).", "Our DFT code, r²SCAN DFPT Γ-point phonons, permittivity and Born charges with their ground state (8 atoms, 147 k-points, further k-points of its own for the field's response): 54 s on 16 vCPUs (AMD EPYC).", "pydefect, finite-size charge corrections, 14 runs: 2 to 3 s each on 4 vCPUs (AMD EPYC), summing to 30 s.", "Its runs, timed or not, include those on the perfect crystal, and the semilocal search for the defect's structures."]}}